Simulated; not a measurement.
{"formula": "LiAlGe", "space_group": "F-43m", "property": "point defect", "of": {"defect": "interstitial Al"}, "method": {"name": "r²SCAN supercell at one k-point, searched from several starting structures in PBEsol, corrected for its size, and set against HSE06's band edges", "program": "VASP 6.6.1, with our DFT code for the band edges and the permittivity, and pydefect 0.10.1 for the correction"}, "notes": ["Charges from +3 to +1 were calculated, in a supercell of 48 atoms whose images lie 10.3 Å apart. There, at one mean-value k-point, away from Γ, VASP relaxed five defect structures with PBEsol, and then, with r²SCAN, the best at each charge that the defect held. A relaxation stops, often at its first step in the second functional, once it is predicted to gain under 4 meV more in the first or 8 meV in the second, and that gain is counted. One that runs out of steps may have up to 50 meV left. The size correction (after Kumagai and Oba) uses a static permittivity of 16.9.", "Only its likeliest places were calculated, so a lower one may have been missed. Only the nearest neighbours are listed, so longer bonds may be left out."], "caution": "Some of these results are doubtful; see the notes after them.", "values": {"host_band_gap_eV": 0.42, "stable_charges": [1, 0], "further_charges_may_be_stable": true, "transition_levels": [{"charges": "+1/0", "above_valence_band_eV": 0.4, "below_conduction_band_eV": 0.01, "kind": "shallow donor"}], "formation_energy_with_fermi_level_at_valence_band_top_eV": {"+2": 2.38, "+1": 2.1, "0": 2.51}, "formation_energy_with_fermi_level_in_mid_gap_eV": 2.31, "growth_for_these_energies": {"favours_the_defect": "most", "chemical_potentials_from_elements_at_0_K_eV": {"Al": 0.0}, "in_equilibrium_with": ["elemental Al"]}, "opposite_growth": {"chemical_potentials_from_elements_at_0_K_eV": {"Al": -0.47}, "in_equilibrium_with": ["solid LiGe from the Materials Project"], "adds_to_formation_energy_eV": 0.47}}, "structure": {"cell": {"a": 5.968}, "sites": [["Li", "4a", 0, 0, 0], ["Al", "4b", 0.5, 0.5, 0.5], ["Ge", "4c", 0.25, 0.25, 0.25]], "relaxed_in": "r²SCAN", "starting_structure": "a measured one from the Crystallography Open Database"}, "ground_state": {"method": "r²SCAN", "program": "our DFT code", "energy_above_hull_meV_per_atom": 0, "magnetic_order": "none"}, "notes_on_the_results": {"notes": ["Aligned by the mean electrostatic potential, HSE06's valence-band top lies 0.14 eV below r²SCAN's, and its conduction-band bottom level with r²SCAN's, whose gap is 0.28 eV with the supercell's settings. Unless it is said below, a deep level stays put while those edges move, so its depth changes by that edge's shift.", "The level (+1/0) is shallow: no supercell had that charge, and a hydrogen-like model with a calculated band mass of 0.26 free-electron masses binds it by roughly 0.013 eV.", "At a charge of +1, it has 4 Li at 2.69 Å, 4 Al at 2.69 Å and 6 Ge at 2.95 to 3.01 Å.", "No run was made at a charge of 0, so a deeper state there isn't ruled out. No run was made at a negative charge, since the search stops where PBEsol shows no level of the defect's own for more electrons, so such a state isn't ruled out.", "With the Fermi level at the valence-band top, the formation energy is 3.25 eV at a charge of +3. By these runs that charge is never stable, and in a larger cell the defect may not keep it.", "The remaining notes are on the crystal's structure and ground state.", "Learned potentials relaxed some other structures of this formula and put them higher, and DFT didn't calculate them, so one may still be lower.", "In r²SCAN, a gap as narrow as this crystal's is often half the real one, or less."], "on_the_method": {"known_error": "This sort of defect wasn't checked systematically, but donors' levels deeper than 0.1 eV were 0.4 eV from measured ones on average, and anion vacancies' 0.6 eV; formation energies were 0.5 eV off for Schottky and Frenkel pairs, nearly all in halides, and a like calculation of neutral oxygen vacancies was 0.8 eV off."}}, "run_times": {"this_property": ["Our DFT code, r²SCAN single point (3 atoms, 6×6×6 k-mesh): 4 s on 4 vCPUs (AMD EPYC).", "Our DFT code, HSE06 single point with band energies (3 atoms, 7×7×7 k-mesh, bands at 2 k-points): 19 s on 16 vCPUs (AMD EPYC).", "Our DFT code, r²SCAN single point with band energies (3 atoms, 7×7×7 k-mesh, bands at 4 k-points): 5 s on 4 vCPUs (AMD EPYC).", "Our DFT code, r²SCAN DFPT Γ-point phonons, permittivity and Born charges with their ground state (3 atoms, 7×7×7 k-mesh, 10×10×10 k-mesh for the density and further k-points of its own for the field's response): 20 s on 4 vCPUs (AMD EPYC).", "pydefect, finite-size charge corrections, 8 runs: 2 to 3 s each on 4 vCPUs (AMD EPYC), summing to 19 s.", "Its runs, timed or not, include those on the perfect crystal, and any on an element, but not those behind its hull of competing phases."]}}